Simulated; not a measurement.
{"formula": "DyMoO4Cl", "space_group": "C2/m", "property": "point defect", "of": {"defect": "O vacancy", "site": ["O", "4i", 0.4584, 0, 0.2007]}, "method": {"name": "r²SCAN supercell at one k-point, searched from several starting structures in PBEsol, corrected for its size, and set against HSE06's band edges", "program": "VASP 6.6.1, with our DFT code for the band edges and the permittivity, and pydefect 0.10.1 for the correction", "known_error": "Seven anion vacancies' levels were 0.6 eV from measured ones on average; formation energies were 0.5 eV off for Schottky and Frenkel pairs, nearly all in halides, and a like calculation of neutral oxygen vacancies was 0.8 eV off."}, "notes": ["Aligned by the mean electrostatic potential, HSE06's valence-band top lies 0.52 eV below r²SCAN's, and its conduction-band bottom 0.34 eV above r²SCAN's, whose gap is 2.95 eV with the supercell's settings. The 4f electrons of Dy are held in the core, so any band edge, level or trapping that they would bring is left out. Unless it is said below, a deep level stays put while those edges move, so its depth changes by that edge's shift.", "The competing phases have Dy only as trivalent, so a real phase with another valence could raise the defect's least cost.", "Only the nearest neighbours are listed, so longer bonds may be left out. In such a compound of Mo, HSE06's gap may be too wide as well as too narrow, and the levels' depths err with it. The edges' error also passes into the formation energies of charged states, and of those with a shallow or localised carrier.", "The remaining notes are on the crystal's structure and ground state.", "Dy is calculated as trivalent, with its 4f electrons held in the core, so their moment and levels are left out. Its PAW file is pslibrary's, regenerated with an added f projector that was set by agreement with VASP.", "The gap in r²SCAN is usually too narrow, but the 4f levels that are left out, above all Pr's and Tb's, can really lie inside a wide gap, and make the real one narrower still."], "caution": "Some of these results are doubtful; see the notes after them.", "values": {"host_band_gap_eV": 3.8, "stable_charges": [2, 1, 0], "further_charges_may_be_stable": true, "transition_levels": [{"charges": "+2/+1", "above_valence_band_eV": 2.4, "below_conduction_band_eV": 1.4}, {"charges": "+1/0", "above_valence_band_eV": 3.15, "below_conduction_band_eV": 0.65}], "formation_energy_with_fermi_level_at_valence_band_top_eV": {"+2": -2.68, "+1": -0.28, "0": 2.88}, "formation_energy_with_fermi_level_in_mid_gap_eV": 1.12, "growth_for_these_energies": {"favours_the_defect": "most", "chemical_potentials_from_elements_at_0_K_eV": {"O": -2.51}, "in_equilibrium_with": ["solid MoO₂ from the Materials Project", "solid DyOCl from the Materials Project"]}, "opposite_growth": {"chemical_potentials_from_elements_at_0_K_eV": {"O": -1.76}, "in_equilibrium_with": ["Cl₂ gas at 1000 K and 1 bar", "solid Dy₂Mo₃O₁₂ from the Materials Project", "solid Dy₂MoO₆ from the Materials Project"], "adds_to_formation_energy_eV": 0.76}, "unpaired_electrons": {"+2": 0, "+1": 1, "0": 0}, "capture_of_a_carrier": {"charge_before": 1, "captures": "hole", "zero_phonon_line_eV": 2.4, "relaxation_energy_eV": 1.23, "mean_phonon_energy_meV": 64, "huang_rhys_factor": 19.1, "classical_barrier_to_nonradiative_capture_eV": 0.28, "emission_peak_if_radiative_eV": 1.17, "emission_width_at_300_K_eV": 0.72}}, "structure": {"cell": {"a": 10.223, "b": 7.224, "c": 6.82, "beta": 107.25}, "sites": [["Dy", "4i", 0.2229, 0, 0.1105], ["Mo", "4i", 0.3625, 0, 0.7315], ["O", "4i", 0.2953, 0, 0.4654], ["O", "4i", 0.4584, 0, 0.2007], ["O", "8j", 0.1997, 0.3106, 0.1529], ["Cl", "4i", 0.0092, 0, 0.7636]], "relaxed_in": "r²SCAN", "starting_structure": "a calculated one from the Materials Project"}, "ground_state": {"method": "r²SCAN", "program": "our DFT code", "energy_above_hull_meV_per_atom": 0, "magnetic_order_without_4f_moments": "none"}, "notes_on_the_results": {"notes": ["Charges from +2 to 0 were calculated, in a supercell of 56 atoms whose images lie 9.9 Å apart. There, at one mean-value k-point, away from Γ, VASP relaxed eight defect structures with PBEsol, and then, with r²SCAN, the best at each charge that the defect held. A relaxation stops, often at its first step in the second functional, once it is predicted to gain under 4 meV more in the first or 8 meV in the second, and that gain is counted. One that runs out of steps may have up to 50 meV left. The size correction (after Kumagai and Oba) uses a static permittivity of 8.2 to 9.9 by axis. Of three sites it is on the one that is lowest at a charge of +2, by 0.12 and 0.76 eV in PBEsol. Its other charges were started only there, and on another site its levels may differ.", "At a charge of +2, one Cl atom nearby moves 2.0 Å towards the site, and then has 1 Mo at 2.45 Å, 2 O at 2.88 Å and 1 Dy at 2.96 Å, while one other Cl atom moves 2.0 Å towards the site. At a charge of +1, with one unpaired electron and 80% of the atoms' spin on one Mo, one Cl atom nearby moves 1.9 Å towards the site, and then has 1 Mo at 2.45 Å, 2 O at 2.89 to 2.93 Å and 1 Dy at 2.97 Å, while one other Cl atom moves 1.9 Å towards the site. At a charge of 0, its nearest Mo (at first 1.75 Å away) moves about 0.1 Å outwards.", "At a charge of +1 the defect can capture a hole from the valence-band top, which frees 2.40 eV. The atoms then move, by 3.3 amu^½ Å in mass-weighted distance, and give 1.23 eV to phonons, so the emission peaks at 1.17 eV. Of that relaxation, 0.45 eV is the correction for the cell's size, mostly for the ions' polarisation beyond it. The motion and its forces are only those within the cell. By the forces that set off that motion, the phonons' mean energy is 64 meV, and so the Huang–Rhys factor is 19. That makes the band 0.66 eV wide at half its height in the cold, and 0.72 eV at 300 K. The two states' parabolas cross 0.28 eV up, which is the classical barrier to capture without light. Any error in HSE06's gap passes into these energies. Stiff modes rule the phonons' mean energy, so the Huang–Rhys factor is a lower bound. The hole is taken from its band's edge, though by this method it first traps itself in this crystal, by 0.85 eV, which would lower the zero-phonon line by as much. In our tests in GaN, this method's emission peaks were 0.15 to 0.9 eV too low.", "No run was made at a negative charge, since the search stops where PBEsol shows no level of the defect's own for more electrons, so such a state isn't ruled out.", "With the Fermi level at the conduction-band bottom, Cl on O's site and a distant vacancy of Cl together cost 0.6 eV less, so there this vacancy may turn into such a pair.", "Cl₂ and O₂ are taken as no richer than at 1000 K and 1 bar, and all else is at 0 K. With the Fermi level less than 1.34 eV above the valence-band top its energy is below zero, so it would form until it had pushed the Fermi level back."]}, "run_times": {"this_property": ["Our DFT code, r²SCAN single point (14 atoms, 48 k-points): 18 s on 4 vCPUs (Intel Xeon).", "Our DFT code, HSE06 single point with band energies (14 atoms, 48 k-points, bands at 5 k-points): 2.0 min on 16 vCPUs (Intel Xeon).", "Our DFT code, r²SCAN single point with band energies (14 atoms, 84 k-points, bands at 4 k-points): 22 s on 4 vCPUs (Intel Xeon).", "Our DFT code, r²SCAN DFPT Γ-point phonons, permittivity and Born charges with their ground state (14 atoms, 48 k-points): 9.4 min on 16 vCPUs (Intel Xeon).", "pydefect, finite-size charge corrections, 10 runs: 2 to 4 s each on 4 vCPUs, summing to 29 s.", "Its runs, timed or not, include those on the perfect crystal, and any on an element, but not those behind its hull of competing phases."]}}